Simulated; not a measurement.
{"fragment": "CH3CO", "formula": "C2H3O", "face": "Rh(111)", "about": "Part of a network of reactions for the thermal atomic layer deposition of Rh on itself. The slab was cut from the crystal at rev-vdW-DF2's lattice (a = 3.811 Å), and is 6.6 Å thick, with its lowest 50% of atoms held. In rev-vdW-DF2's tests of this slab with Cl, CO and an adatom, a finer k-mesh than the energies' moved an energy of adsorption by up to 0.01 eV (0.6%), a wider cell (where the site was the same) by 0.04 eV (2.1%), and more held layers by 0.06 eV (3.0%), where the percentages are of those energies' mean size. The clean slab has no moment in rev-vdW-DF2, but r²SCAN+rVV10 has a magnetic state that is 3 meV an atom lower, which isn't used.", "method": "Plane-wave PAW DFT. rev-vdW-DF2 made the structures and vibrations, from starts that learned potentials proposed, and r²SCAN+rVV10, optB88-vdW and RPBE are single points on those structures. optB88-vdW is close kin to rev-vdW-DF2, so their agreement shows little, and RPBE has no dispersion, so it binds large fragments too weakly. A star marks what is adsorbed. Each fragment is alone in its cell on a clean face, where a film that grows is crowded and rough. Energies are electronic, with no zero-point energy unless they say so. The slab is Rh64, with its lowest 32 atoms held, in a cell of 1.01 nm² by 25 Å, with a dipole correction. Its k-mesh is 2×2 shifted for structures and 3×3 shifted for energies, which are extrapolated from a Gaussian smearing of 0.2 eV. Each energy had a search for lower electronic states. rev-vdW-DF2's also tested for a magnet, and the other methods have spin only where it found one. Free molecules and solids were relaxed in rev-vdW-DF2 too, in cells and meshes of their own, and each method has one cutoff for them and the slab. Atoms count as bonded within 1.22 times the sum of their covalent radii plus 0.1 Å, and hollows of different stacking aren't told apart. Wavenumbers are with the slab held still, so by the reduced mass the stretch of a bond to one of its atoms is too low, by up to about half where that atom is much the lighter.", "search": "The learned potential PET-MAD relaxed 48 starts, which were made by docking it at random sites. It then tried 32 changes to the lowest. Another learned potential relaxed 96 more starts. DFT relaxed 3 of the proposed structures.", "known_errors": ["Against 9 binding energies of H, O and small molecules on Ru, Rh and Ir, derived from measurements, the mean absolute error was 0.33 eV (29% of the mean size) in rev-vdW-DF2, 0.49 (43%) in r²SCAN+rVV10, 0.33 (29%) in optB88-vdW and 0.29 (25%) in RPBE. In rev-vdW-DF2, all of them were too strong. RPBE's error is mostly that of NH₃ and two alkanes, which it binds too weakly or not at all. In rev-vdW-DF2, 7 differences between them of over 0.2 eV (0.61 on average) were 25% off, and 100% had the right sign. So rev-vdW-DF2 missed our pass mark (0.2 eV and 25%, with differences under 50% off and 85% right in sign). Trends between faces are barely tested. No measured case had a halogen, a precursor or a large ligand, or was on Mo or a compound.", "A random 75 early fragments were searched again, about three times as hard and from another seed. In rev-vdW-DF2 that found a state over 0.1 eV lower (3% of a mean formation energy) in 6 of them, by at most 0.8 eV. The larger ones among them had had about 50 to 65 starts on PET-MAD, where later ones have 112."], "first_starts_that_became_something_else_on_PET-MAD": {"CH2CO* + H*": 1}, "formation_energy_eV": {"reaction": "2 CH4(g) + H2O(g) → CH3CO* + 3.5 H2(g)", "rev-vdW-DF2": 1.43, "r²SCAN+rVV10": 1.54, "optB88-vdW": 1.35, "RPBE": 2.34, "range": "0.99 eV, 59% of their mean size (0.19 eV without RPBE)", "signs": "agree"}, "in_rev-vdW-DF2": {"bonded": "C to 1 Rh; O to 1 Rh", "bonds_to_the_slab_Å": {"C5–Rh(s)": [1.95], "O6–Rh(s)": [2.13]}, "own_bonds_Å": {"C1–H2": 1.1, "C1–H3": 1.1, "C1–H4": 1.1, "C1–C5": 1.5, "C5–O6": 1.26}, "bader_charge_e": -0.19, "bader_charges_e": {"C1": 0.01, "H2": 0.05, "H3": 0.04, "H4": 0.05, "C5": 0.7, "O6": -1.04}, "work_function_eV": {"clean": 5.43, "with_it": 4.94}, "d_band_centre_of_the_bonded_atoms_when_clean_eV": -1.77, "largest_move_of_a_slab_atom_Å": 0.16, "wavenumbers_cm-1": "42 71 139 144 242 355 411 599 909 962 1081 1315 1382 1400 1442 2940 3009 3038", "poses_and_their_eV_above_it_on_the_structures_mesh": [["C to 1 Rh; O to 1 Rh", 0.0], ["C to 2 Rh; O to 1 Rh", 0.05]], "structure_Å": "C1 0.00 0.00 3.19; H2 -0.85 -0.68 3.08; H3 0.59 -0.25 4.08; H4 -0.41 1.02 3.29; C5 0.86 -0.04 1.96; O6 2.11 -0.05 2.09; Rh(s) 0.12 -0.05 0.16; Rh(s) 2.81 -0.05 0.08"}, "run_times": ["a search for a fragment's poses with the learned potential PET-MAD (70 atoms): 199 s on 16 vCPUs (AMD EPYC).", "relaxations with a learned potential, and not DFT (70 atoms): 9 s on one shared H100.", "rev-vdW-DF2 relaxation of a slab, 4 runs (64 to 70 atoms): 27 to 136 s each on 16 vCPUs (AMD EPYC).", "rev-vdW-DF2 single point on a slab, with a search for lower electronic states, 4 runs (64 to 70 atoms): 18 to 296 s each on 16 vCPUs (AMD EPYC).", "r²SCAN+rVV10 single point on a slab, with a search for lower electronic states, 2 runs (64 to 70 atoms): 101 to 154 s each on 16 vCPUs (AMD EPYC).", "optB88-vdW single point on a slab, with a search for lower electronic states, 2 runs (64 to 70 atoms): 40 to 49 s each on 16 vCPUs (AMD EPYC).", "RPBE single point on a slab, with a search for lower electronic states, 2 runs (64 to 70 atoms): 29 to 41 s each on 16 vCPUs (AMD EPYC).", "rev-vdW-DF2 force constants of an adsorbate by finite differences in the DFT code (70 atoms): 478 s on 16 vCPUs (AMD EPYC)."]}